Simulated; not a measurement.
{"title": "Cl₂ breaking the Si–Si dimer bond of (*Si)₂(*SiH)SiCl, on Si(100)-(2×1), with one H on each dimer atom", "sort": "cleavage of a dimer bond", "process": "chemical etching, by neutral molecules or atoms in a vacuum, with no ions, light or solvent", "equation": "(*Si)₂(*SiH)SiCl + Cl₂(g) → (*Si)₂SiCl₂ + *SiHCl", "notation": "A star marks an atom that is bound to the rest of the solid, a dot a dangling bond, and (g) one molecule or atom in the gas.", "surface": "Si(100)-(2×1), with one H on each dimer atom. On the reacting Si atom, Cl took the place of H.", "molecules": ["Cl₂, chlorine"], "series": [{"series": "A molecule breaks one of a surface atom's bonds (the proton's relay: none; the surface: Si(100)-(2×1), with one H on each dimer atom; the site: 1; the bond: to *SiH (a dimer bond); the atom's end groups: Cl; the atom's bonds to the solid: 3)", "what_changes": "the etchant", "here": "Cl₂"}, {"series": "A molecule breaks one of a surface atom's bonds (the etchant: Cl₂; the proton's relay: none; the surface: Si(100)-(2×1), with one H on each dimer atom; the site: 1; the atom's end groups: Cl; the atom's bonds to the solid: 3; the kind of bond: one to the solid)", "what_changes": "the bond", "here": "to *SiH (a dimer bond)"}, {"series": "A molecule breaks one of a surface atom's bonds (the etchant: Cl₂; the proton's relay: none; the surface: Si(100)-(2×1), with one H on each dimer atom; the site: 1; the bond: to *SiH (a dimer bond); the atom's bonds to the solid: 3)", "what_changes": "the atom's end groups", "here": "Cl"}, {"series": "A molecule breaks one of a surface atom's bonds (the etchant: Cl₂; the proton's relay: none; the atom's end groups: Cl; the atom's bonds to the solid: 3; the kind of bond: one to the solid)", "what_changes": "the surface and its site, and where an atom has unlike bonds the one that breaks", "here": "Si(100)-(2×1), with one H on each dimer atom; site 1; (*Si)₂(*SiH)SiCl; bond to *SiH (a dimer bond)"}, {"series": "A molecule breaks one of a surface atom's bonds (the etchant: Cl₂; the proton's relay: none; the surface: Si(100)-(2×1), with one H on each dimer atom; the site: 1; the atom's end groups at first: Cl; the kind of bond: one to the solid; the earlier steps' gas: HCl)", "what_changes": "the number of earlier steps on that atom, and where an atom has unlike bonds the one that breaks", "here": "0, (*Si)₂(*SiH)SiCl, bond to *SiH (a dimer bond)"}, {"series": "A molecule breaks one of a surface atom's bonds (the etchant: X₂; the proton's relay: none; the surface: Si(100)-(2×1), with one H on each dimer atom; the site: 1; the bond: to *SiH (a dimer bond); the atom's end groups: X; the atom's bonds to the solid: 3)", "what_changes": "the halogen X", "here": "Cl"}], "method": {"slab": "The slab was cut from the bulk crystal, with 7 atomic layers and an H-capped back. The lowest 2 layers and their H are held. For this record DFT relaxed all but the 32 held atoms of the slab's 80 (Si₅₆H₂₃Cl), in a periodic cell of 10.87 by 10.87 Å at 90° (1.18 nm²) that is 27.5 Å high.", "dft": "Plane-wave PAW DFT, with a cutoff of 510 eV (around which the plane waves fade out), a 2×2 mesh of k-points shifted from Γ by 0.5 and 0.5 of a step, Gaussian smearing of 0.01 eV and a dipole correction. Each gas is one molecule in a box, at the same cutoff. Structures were converged on r²SCAN+rVV10's own forces, to 0.03 eV/Å unless a doubt says otherwise, by our optimiser, in which a learned potential only chooses the next point. Each energy is then a single point with a search for lower electronic states, magnetic ones included. The values in HSE06-D3(BJ), rev-vdW-DF2 and RPBE are such single points on r²SCAN+rVV10's structures, and not those methods' own minima or saddles. RPBE has no dispersion term, so can put a state that dispersion binds, as it does a large adsorbed molecule, far too high.", "search": "Paths were searched with the potential PET-MAD (PET-MAD-S 1.6, learned from r²SCAN without spin), with D3(BJ) added. From 1 choice of reacting atoms it relaxed 102 poses with the bonds half made, tried to climb from 10 of them to saddles, and drove the bonds from 10 other starts, and found 6 paths, repeats included. The lowest paths, if any, were then tried in DFT. Each saddle has a negative curvature in DFT, and was followed down on both sides. A lower path, or another reaction altogether, may exist. Any barrier between the gas and the path's start wasn't searched for in DFT. Beside those counts, a second search from 27 new starts, with another learned potential, offered DFT no further path. Paths that begin after some other reaction were refused. That was so for 1 of the first search's tries, so another reaction may come first. The lowest product was also sought by a second search, from new starts. Products with no other broken bond were also sought from every side of the bond. The searches for paths gave DFT none of this step. In a further try DFT led the etchant to the bond along 2 open lines, which PET-MAD had helped to choose. On a line, one of the etchant's atoms was held near points 0.2 Å apart while the rest relaxed roughly, and was then let go. Saddles were sought freely from the humps of any line that ended as asked. Of 2 starts, 2 gave the step's new bonds with no other change, and none took the etchant to another atom or bond. On 1 line of the former, the saddle that was found led elsewhere. The path that is given came from that try.", "clusters": "A value “on a cluster” is the slab's in HSE06-D3(BJ), plus the named method's less HSE06-D3(BJ)'s on H13Cl3Si9, which is cut from each structure around the reacting atoms, with H on its 12 cut bonds. A gas is its own cluster. Those runs are the DFT code's, all-electron and scalar-relativistic, with the functionals in x2c-TZVPPall with added diffuse functions, and with no counterpoise correction. CCSD(T) is on restricted Hartree–Fock orbitals, with a frozen core and frozen natural orbitals, in x2c-TZVPPall, and MP2 adds the step to x2c-QZVPPall with diffuse functions, without extrapolating. Whatever the cluster leaves out, such as most of a molecule's binding by dispersion, stays the hybrid's. As a test of the cut, the change from r²SCAN+rVV10 to HSE06-D3(BJ) in the barrier differs by 0.00 eV between cluster and slab, or 1% of that value.", "zero_point_terms": "They are harmonic, from the vibrations of 11 atoms at and around the reacting bonds, with all the others held.", "warnings": "The optimiser's points go through the program's interface for dynamics, which can warn of a trajectory's energy whenever the search jumps to an unrelated structure. A real change of electronic state at a given structure shows against its single point, and is then listed as a doubt."}, "known_errors": ["Where 17 saddles from the same search were set against experiments, mostly for small molecules on silicon and metals, r²SCAN+rVV10's energy from the gas was off by 0.38 eV on average (70% of their mean size), and too low in 16. Against seven measured activation energies of eliminations from silanes, halodisilanes and germanes in the gas, r²SCAN+rVV10 with zero-point terms was off by 0.18 eV on average (8%), and missed our mark on the changes between like reactions (0.28 eV off, or about 100% of their mean size). On those molecules ωB97M-V (7%) and CCSD(T) (5%) met our marks. The highest step of one atom's removal didn't predict the measured activation energies of eight whole etches of Si and SiO₂, and missed our mark. Three of those, all by halogens or their atoms, had a stage for which no path to a stable product was found, and the other five were off by 0.8 eV on average (about 80%).", "In a random 44 steps with a whole barrier, a harder search from another seed moved that by a mean 0.04 eV (3%), and lowered no highest saddle by over 0.05 eV, but in two it found only a barrier 0.3 or 0.5 eV (5 or 48%) higher. Of eight with a partial or stray path, it lowered one by 1.05 eV (75% of those barriers' mean). Of 11 with no barrier, it gave a saddle in one. ", "Energies are electronic ones, extrapolated to no smearing, with no zero-point, thermal or entropy terms and no spin–orbit coupling. They hold for this slab and coverage, and the slab's size wasn't varied for this case."], "doubts": ["In this step both of the molecule's halves form new bonds. A step in which one atom is taken and the rest escapes as a radical wasn't searched, and may be easier.", "This is the flat monohydride, whereas a wafer that was last cleaned in HF is rougher and richer in H."], "reacting_bonds": {"mechanism_searched": "The reacting Si atom gains Cl, and the Si atom from which it parts gains Cl.", "site_and_mechanism": "directly", "bonds_to_form": ["Si49–Cl81", "Si52–Cl82"], "bonds_to_break": ["Cl81–Cl82", "Si49–Si52"]}, "outcome": "One saddle was found on the path. A free etchant may well be drawn to another atom first. At the saddle the atoms of one new bond are still 4.7 Å apart. The molecule's second half reaches its atom only as the structure relaxes, on a stretch where no other spin state was tried. It may well land elsewhere, or escape.", "values": [{"quantity": "barrier", "definition": "The energy of the saddle less that of the adsorbed complex. The path itself starts 0.06 eV above the latter, and no barrier between those two was calculated.", "eV": {"r²SCAN+rVV10": 0.39, "CCSD(T) on a cluster": 0.8, "HSE06-D3(BJ)": 0.58, "rev-vdW-DF2": 0.31, "RPBE": 0.52, "ωB97M-V on a cluster": 0.84}, "agreement": "The slab's 3 methods with dispersion span 0.27 eV, or 69% of r²SCAN+rVV10's value.", "zero_point_term_to_add_eV": {"r²SCAN+rVV10": -0.02}}, {"quantity": "saddle's energy from the gas", "definition": "The energy of the saddle less that of the reactants apart. It's negative where the saddle lies below the gas's level.", "eV": {"r²SCAN+rVV10": 0.12, "CCSD(T) on a cluster": 0.51, "HSE06-D3(BJ)": 0.28, "rev-vdW-DF2": 0.03, "RPBE": 0.64, "ωB97M-V on a cluster": 0.56}, "agreement": "The slab's 3 methods with dispersion agree on the sign, and span 0.25 eV, or 208% of r²SCAN+rVV10's value. RPBE, without dispersion, has the same sign as r²SCAN+rVV10.", "zero_point_term_to_add_eV": {"r²SCAN+rVV10": 0.0}}, {"quantity": "reverse barrier", "definition": "The energy of the saddle less that of the path's end.", "eV": {"r²SCAN+rVV10": 3.53, "CCSD(T) on a cluster": 3.96, "HSE06-D3(BJ)": 3.69, "rev-vdW-DF2": 3.16, "RPBE": 2.9, "ωB97M-V on a cluster": 4.11}, "agreement": "The slab's 3 methods with dispersion span 0.53 eV, or 15% of r²SCAN+rVV10's value.", "zero_point_term_to_add_eV": {"r²SCAN+rVV10": -0.06}}, {"quantity": "largest rise", "definition": "Each method's own largest rise from one state to a later one, between the reactants and the products, among the states that it calculated. In r²SCAN+rVV10 it's from the adsorbed complex to the saddle.", "eV": {"r²SCAN+rVV10": 0.39, "CCSD(T) on a cluster": 0.8, "HSE06-D3(BJ)": 0.58, "rev-vdW-DF2": 0.31, "RPBE": 0.64, "ωB97M-V on a cluster": 0.84}, "agreement": "The slab's 3 methods with dispersion span 0.27 eV, or 69% of r²SCAN+rVV10's value.", "zero_point_term_to_add_eV": {"r²SCAN+rVV10": -0.02}}, {"quantity": "adsorption energy", "definition": "The energy of the adsorbed complex less that of the reactants apart. It's negative where the gas binds, before it reacts. Only places near the reacting sites were searched.", "eV": {"r²SCAN+rVV10": -0.26, "CCSD(T) on a cluster": -0.29, "HSE06-D3(BJ)": -0.3, "rev-vdW-DF2": -0.29, "RPBE": 0.12, "ωB97M-V on a cluster": -0.28}, "agreement": "The slab's 3 methods with dispersion agree on the sign, and span 0.04 eV, or 15% of r²SCAN+rVV10's value. RPBE, without dispersion, has the opposite sign to r²SCAN+rVV10.", "zero_point_term_to_add_eV": {"r²SCAN+rVV10": 0.02}}, {"quantity": "reaction energy", "definition": "The energy of the path's end less that of the reactants apart. It's negative where the step releases energy. The product is the minimum in which this path ends, and may not be the lowest.", "eV": {"r²SCAN+rVV10": -3.4, "CCSD(T) on a cluster": -3.46, "HSE06-D3(BJ)": -3.41, "rev-vdW-DF2": -3.13, "RPBE": -2.26, "ωB97M-V on a cluster": -3.55}, "agreement": "The slab's 3 methods with dispersion agree on the sign, and span 0.28 eV, or 8% of r²SCAN+rVV10's value. RPBE, without dispersion, has the same sign as r²SCAN+rVV10.", "zero_point_term_to_add_eV": {"r²SCAN+rVV10": 0.06}}], "rate_constants": {"about": "log₁₀ of rates in s⁻¹ over one saddle at one site, by harmonic transition-state theory. Each takes its method's energies, and r²SCAN+rVV10's quantum vibrations of the atoms that the zero-point terms cover, with those under 50 cm⁻¹ raised to that. The spread is that of the methods with dispersion. It isn't the whole error, since tunnelling, other paths, anharmonic motion and the other atoms' entropy are left out. None is given where a barrier is too low for the theory, or from a molecule that the method binds by under 3kT. They haven't been checked against measurements, and aren't rates of growth or etching.", "tables": [{"of": "From the gas over the saddle. It's for a free site and an ideal gas at 1 Torr, and holds while adsorbed molecules mostly desorb again. None is given where they would mostly fill the site.", "rates": [{"celsius": 25, "log10_per_second": {"r²SCAN+rVV10": -0.1, "CCSD(T) on a cluster": -6.6, "HSE06-D3(BJ)": -2.8, "rev-vdW-DF2": 1.6, "RPBE": -8.8, "ωB97M-V on a cluster": -7.4}, "spread_in_decades": 9.0}, {"celsius": 250, "log10_per_second": {"r²SCAN+rVV10": 1.1, "CCSD(T) on a cluster": -2.6, "HSE06-D3(BJ)": -0.4, "rev-vdW-DF2": 2.1, "RPBE": -3.8, "ωB97M-V on a cluster": -3.0}, "spread_in_decades": 5.1}, {"celsius": 600, "log10_per_second": {"r²SCAN+rVV10": 1.9, "CCSD(T) on a cluster": -0.3, "HSE06-D3(BJ)": 1.0, "rev-vdW-DF2": 2.5, "RPBE": -1.0, "ωB97M-V on a cluster": -0.6}, "spread_in_decades": 3.1}]}, {"of": "From the adsorbed complex over the saddle. The molecule can desorb instead, so this doesn't rank gases by how readily they react.", "rates": [{"celsius": 25, "log10_per_second": {"r²SCAN+rVV10": 5.8, "CCSD(T) on a cluster": -1.1, "HSE06-D3(BJ)": 2.5, "rev-vdW-DF2": 7.1, "RPBE": null, "ωB97M-V on a cluster": -1.8}, "spread_in_decades": 8.9}, {"celsius": 250, "log10_per_second": {"r²SCAN+rVV10": 8.5, "CCSD(T) on a cluster": 4.6, "HSE06-D3(BJ)": 6.7, "rev-vdW-DF2": 9.3, "RPBE": null, "ωB97M-V on a cluster": 4.2}, "spread_in_decades": 5.1}, {"celsius": 600, "log10_per_second": {"r²SCAN+rVV10": 10.0, "CCSD(T) on a cluster": 7.7, "HSE06-D3(BJ)": 8.9, "rev-vdW-DF2": 10.5, "RPBE": null, "ωB97M-V on a cluster": 7.4}, "spread_in_decades": 3.1}]}, {"of": "Backwards from the path's end over the saddle.", "rates": [{"celsius": 25, "log10_per_second": {"r²SCAN+rVV10": -45.9, "CCSD(T) on a cluster": -53.2, "HSE06-D3(BJ)": -48.6, "rev-vdW-DF2": -39.6, "RPBE": -35.2, "ωB97M-V on a cluster": -55.7}, "spread_in_decades": 16.1}, {"celsius": 250, "log10_per_second": {"r²SCAN+rVV10": -20.4, "CCSD(T) on a cluster": -24.6, "HSE06-D3(BJ)": -22.0, "rev-vdW-DF2": -16.9, "RPBE": -14.3, "ωB97M-V on a cluster": -26.0}, "spread_in_decades": 9.1}, {"celsius": 600, "log10_per_second": {"r²SCAN+rVV10": -6.9, "CCSD(T) on a cluster": -9.4, "HSE06-D3(BJ)": -7.8, "rev-vdW-DF2": -4.7, "RPBE": -3.2, "ωB97M-V on a cluster": -10.2}, "spread_in_decades": 5.5}]}]}, "notes": ["A separate search over sites and conformers found no product of this equation alone that lies more than 0.05 eV below this path's."], "states": {"about": "All of these are r²SCAN+rVV10's, unless a key names another method. An atom's number is its place in the cell, and a bonded neighbour is any atom within about 1.3 times the sum of the covalent radii, which at a saddle can be a mere contact. Energies count from the surface before the step, with any arriving gas far away. An imaginary wavenumber is from DFT's curvature along a direction that the optimiser's model gave, so its size is a lower limit. Stiff vibrations are the harmonic ones above 1300 cm⁻¹, of the atoms around the reacting bonds alone. Bader's charges are left out where their basins were doubtful, and on a slab with covalent bonds between like atoms, where their signs can mislead. Löwdin's are on another scale, and are too positive by the electrons that their orbitals miss, as their mean shows. A slab's gap and edges are those of the whole thin slab at its k-points, surface states and underside included, so they aren't the material's own. Those points omit Γ, so they can overstate even the slab's gap, and serve only to compare states. Where a molecule has no bound empty level, its LUMO is a state of its box. The dipole is the whole cell's, and is positive where its positive end is on top.", "in_order": [{"state": "the surface before the step", "is": "a minimum", "lengths_Å": {"Si49–Si52": 2.41}, "stiff_vibrations_per_cm": [2164], "bonded_neighbours_Å": {"Si49": "Cl80 2.08, Si48 2.35, Si41 2.35, Si52 2.41", "Si52": "H75 1.49, Si43 2.35, Si44 2.35, Si49 2.41"}, "loewdin_charges_e": {"Si49": 0.37, "Si52": 0.14, "mean of all atoms": 0.04}, "gap_eV": {"r²SCAN+rVV10": 1.67, "HSE06-D3(BJ)": 2.1}, "band_edges_from_the_vacuum_eV": {"r²SCAN+rVV10": {"highest_filled": -5.45, "lowest_empty": -3.78}, "HSE06-D3(BJ)": {"highest_filled": -5.7, "lowest_empty": -3.61}}, "dipole_e_Å": -0.1}, {"state": "the arriving gas", "is": "a molecule of Cl₂", "lengths_Å": {"Cl81–Cl82": 1.99}, "bonded_neighbours_Å": {"Cl81": "Cl82 1.99", "Cl82": "Cl81 1.99"}, "loewdin_charges_e": {"Cl81": 0.05, "Cl82": 0.05, "mean of all atoms": 0.05}, "homo_lumo_gap_eV": {"r²SCAN+rVV10": 3.47, "HSE06-D3(BJ)": 4.75}}, {"state": "the adsorbed complex", "is": "a minimum off the path, the lowest that was found with the gas whole, which may lie at another site", "energy_eV": -0.26, "lengths_Å": {"Cl81–Cl82": 2.03, "Cl82–H73": 2.2, "Cl82–Si50": 3.35}, "stiff_vibrations_per_cm": [2183], "bonded_neighbours_Å": {"Si50": "H73 1.51, Si41 2.35, Si42 2.35, Si53 2.41", "H73": "Si50 1.51", "Cl81": "Cl82 2.03", "Cl82": "Cl81 2.03"}, "loewdin_charges_e": {"Si50": 0.17, "H73": -0.05, "Cl81": 0.0, "Cl82": 0.04, "mean of all atoms": 0.04}, "gap_eV": {"r²SCAN+rVV10": 1.36, "HSE06-D3(BJ)": 2.04}, "dipole_e_Å": -0.19}, {"state": "the path's start", "is": "a minimum", "energy_eV": -0.21, "lengths_Å": {"Si49–Cl81": 5.35, "Si52–Cl82": 3.28, "Cl81–Cl82": 2.02, "Si49–Si52": 2.42}}, {"state": "the saddle", "is": "a saddle", "energy_eV": 0.12, "lengths_Å": {"Si49–Cl81": 4.71, "Si52–Cl82": 2.68, "Cl81–Cl82": 2.18, "Si49–Si52": 2.63}, "angles_deg": {"Cl82–Cl81–Si49": 19, "Si52–Si49–Cl81": 75, "Cl81–Cl82–Si52": 155, "Si49–Si52–Cl82": 62}, "imaginary_wavenumber_per_cm": 107, "stiff_vibrations_per_cm": [2180], "bonded_neighbours_Å": {"Si49": "Cl80 2.09, Si41 2.36, Si48 2.37, Si52 2.63", "Si52": "H75 1.49, Si44 2.36, Si43 2.38, Si49 2.63, Cl82 2.68", "Cl81": "Cl82 2.18", "Cl82": "Cl81 2.18, Si52 2.68"}, "loewdin_charges_e": {"Si49": 0.41, "Si52": 0.19, "Cl81": -0.15, "Cl82": 0.01, "mean of all atoms": 0.04}, "gap_eV": {"r²SCAN+rVV10": 0.97, "HSE06-D3(BJ)": 1.43}, "dipole_e_Å": -0.43}, {"state": "the path's end", "is": "a minimum", "energy_eV": -3.4, "lengths_Å": {"Si49–Cl81": 2.07, "Si52–Cl82": 2.07, "Cl81–Cl82": 3.12, "Si49–Si52": 4.4}, "stiff_vibrations_per_cm": [2138], "bonded_neighbours_Å": {"Si49": "Cl81 2.07, Cl80 2.07, Si48 2.34, Si41 2.34", "Si52": "H75 1.49, Cl82 2.07, Si44 2.35, Si43 2.35", "Cl81": "Si49 2.07", "Cl82": "Si52 2.07"}, "loewdin_charges_e": {"Si49": 0.65, "Si52": 0.49, "Cl81": -0.21, "Cl82": -0.23, "mean of all atoms": 0.04}, "gap_eV": {"r²SCAN+rVV10": 1.71, "HSE06-D3(BJ)": 2.14}, "dipole_e_Å": -0.2}]}, "structures": {"about": "Positions in Å of the reacting groups and the atoms that hold them, with the vacuum along +z. The minima and saddles are r²SCAN+rVV10's. The slab is periodic in its plane, so two bonded atoms may be printed a cell apart.", "the path's start": "Si41 4.16 6.73 13.73; Si43 3.99 1.43 13.72; Si44 6.73 4.15 13.75; Si48 1.42 3.99 13.70; Si49 3.20 4.94 14.91; Si52 4.91 3.22 14.93; H75 5.24 2.79 16.34; Cl80 2.56 5.50 16.81; Cl81 6.39 5.96 19.08; Cl82 5.84 4.49 17.81", "the saddle": "Si41 4.17 6.74 13.74; Si43 3.96 1.46 13.69; Si44 6.73 4.16 13.76; Si48 1.44 3.96 13.67; Si49 3.12 5.01 14.97; Si52 4.99 3.15 15.01; H75 5.43 2.40 16.21; Cl80 1.92 5.75 16.51; Cl81 5.86 6.06 18.66; Cl82 5.03 5.01 16.93", "the path's end": "Si41 4.14 6.79 13.72; Si43 4.01 1.37 13.75; Si44 6.79 4.14 13.76; Si48 1.37 4.01 13.71; Si49 2.74 5.41 14.99; Si52 5.85 2.30 14.89; H75 6.86 1.28 14.50; Cl80 1.56 6.57 16.23; Cl81 3.85 4.31 16.33; Cl82 6.01 2.14 16.95"}, "run_times": ["r²SCAN+rVV10 relaxation, with the learned potential PET-MAD choosing the steps, 17 runs (80 to 82 atoms): 25 to 152 s each on 16 vCPUs (AMD EPYC, Intel Xeon).", "r²SCAN+rVV10 single point, with a search for lower electronic states, 23 runs (80 to 82 atoms): 50 to 176 s each on 16 vCPUs (AMD EPYC, Intel Xeon).", "search for the step's paths with the learned potential PET-MAD and D3(BJ), 2 runs (82 atoms): 1,007 to 2,196 s each on 16 vCPUs (AMD EPYC).", "starts for a second search with the learned potential PET-MAD and D3(BJ), 2 runs (82 atoms): 177 to 274 s each on 8 vCPUs (AMD EPYC).", "searches for saddles and their ends with a learned potential, and not DFT, 2 runs (82 atoms): 126 to 155 s each on one shared H100.", "r²SCAN+rVV10 relaxation of a molecule in the DFT code, with the learned potential PET-MAD choosing the steps (2 atoms): 10 s on 8 vCPUs (AMD EPYC).", "r²SCAN+rVV10 single point of a molecule in the DFT code, with a search for lower electronic states (2 atoms): 13 s on 8 vCPUs (AMD EPYC).", "r²SCAN+rVV10 search for saddles and their ends in the DFT code, with the learned potential PET-MAD choosing the steps, 2 runs (82 atoms): 3,094 to 3,209 s each on 16 vCPUs (AMD EPYC).", "search for the lowest product with the learned potential PET-MAD and D3(BJ) (82 atoms): 162 s on 16 vCPUs (Intel Xeon).", "rev-vdW-DF2 single point of a molecule in the DFT code, with a search for lower electronic states (2 atoms): 9 s on 8 vCPUs (AMD EPYC).", "RPBE single point of a molecule in the DFT code, with a search for lower electronic states (2 atoms): 5 s on 8 vCPUs (AMD EPYC).", "HSE06-D3(BJ) single point of a molecule in the DFT code, with a search for lower electronic states (2 atoms): 9 s on 8 vCPUs (AMD EPYC).", "ωB97M-V single point of a molecule in the DFT code, with a search for lower electronic states (2 atoms): 19 s on 8 vCPUs (AMD EPYC).", "rev-vdW-DF2 single point, with a search for lower electronic states, 4 runs (80 to 82 atoms): 42 to 76 s each on 16 vCPUs (AMD EPYC, Intel Xeon).", "RPBE single point, with a search for lower electronic states, 4 runs (80 to 82 atoms): 28 to 55 s each on 16 vCPUs (AMD EPYC, Intel Xeon).", "HSE06-D3(BJ) single point, with a search for lower electronic states, 4 runs (80 to 82 atoms): 13 to 15 s each on one H200.", "ωB97M-V single point, with a search for lower electronic states, 3 runs (80 to 82 atoms): 28 to 34 s each on one H200.", "r²SCAN+rVV10 force constants by finite differences in the DFT code, 11 runs (80 to 82 atoms): 449 to 807 s each on 16 vCPUs (AMD EPYC 9755, Intel Xeon 6975P-C).", "r²SCAN+rVV10 force constants by finite differences in the DFT code (2 atoms): 23 s on 8 vCPUs (AMD EPYC).", "single points on a second search's paths with the learned potential PET-MAD and D3(BJ) (82 atoms): 33 s on 4 vCPUs (AMD EPYC).", "rev-vdW-DF2 single points on 3 structures in the DFT code, with a search for lower electronic states, 2 runs (82 atoms): 114 to 256 s each on 16 vCPUs (AMD EPYC).", "RPBE single points on 3 structures in the DFT code, with a search for lower electronic states, 2 runs (82 atoms): 109 to 129 s each on 16 vCPUs (AMD EPYC, Intel Xeon).", "HSE06-D3(BJ) single points on 3 structures in the DFT code, with a search for lower electronic states (82 atoms): 36 s on one H200.", "search for open lines to the bond with the learned potential PET-MAD and D3(BJ) (82 atoms): 644 s on 16 vCPUs (AMD EPYC).", "r²SCAN+rVV10 search for a direct attack in the DFT code, with the learned potential PET-MAD choosing the steps, 2 runs (82 atoms): 648 to 671 s each on 16 vCPUs (AMD EPYC).", "first guesses at the step's saddles with the learned potential PET-MAD and D3(BJ) (82 atoms): 392 s on 16 vCPUs (AMD EPYC).", "relaxations with a learned potential, and not DFT (82 atoms): 53 s on one shared H100.", "checks of the proposed structures with the learned potential PET-MAD and D3(BJ) (82 atoms): 16 s on 8 vCPUs (Intel Xeon).", "search for an intact product with the learned potential PET-MAD and D3(BJ) (82 atoms): 305 s on 16 vCPUs (AMD EPYC).", "HSE06-D3(BJ) single points on 3 structures in the DFT code, with a search for lower electronic states (82 atoms): 824 s on 16 vCPUs (Intel Xeon).", "single points of a molecule or a capped cluster in HSE06-D3(BJ), ωB97M-V, r²SCAN+rVV10, in a triple-zeta basis, in the DFT code, 5 runs (2 to 25 atoms): 3 to 100 s each on 8 vCPUs (AMD EPYC, Intel Xeon).", "CCSD(T) of a molecule or a capped cluster in a triple-zeta basis, with MP2 in a quadruple-zeta one, in the DFT code, 4 runs (23 to 25 atoms): 136 to 553 s each on 32 vCPUs (Intel Xeon).", "CCSD(T) of a molecule or a capped cluster in a triple-zeta basis, with MP2 in a quadruple-zeta one, in the DFT code (2 atoms): 4 s on 8 vCPUs (AMD EPYC)."]}